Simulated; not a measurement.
{"formula": "Rb2CuCoF6", "space_group": "Cmmm", "property": "altermagnetism and spin splitting", "method": {"name": "r²SCAN+U (U = 2.3 eV on Co)", "program": "dft", "known_error": "Its classing of a given order agreed with a second analysis for all 137 antiferromagnets in our tests, so it is as sure as the calculated order and structure."}, "notes": ["These values belong to the calculated collinear order, which may well not be the real one, and another order would have others.", "In the calculated order, spins are opposed in all of the Co–Cu pairs at 4.03 Å and in all of the Co–Co pairs at 4.05 Å. The real crystal's pattern can be another.", "The remaining notes are on the crystal's structure and ground state.", "r²SCAN+U can choose the wrong magnetic order, or give one to a crystal that really has none.", "With a U, an order of the d orbitals can distort a crystal far more than it really does."], "caution": "The crystal's structure or ground state is in some doubt; see the notes after the results.", "structure": {"cell": {"a": 8.054, "b": 8.593, "c": 4.048}, "sites": [["Rb", "4e", 0.25, 0.25, 0], ["Cu", "2c", 0.5, 0, 0.5], ["Co", "2d", 0, 0, 0.5], ["F", "2a", 0, 0, 0], ["F", "2b", 0.5, 0, 0], ["F", "4h", 0.2647, 0, 0.5], ["F", "4j", 0, 0.2332, 0.5]], "relaxed_in": "r²SCAN+U (U = 2.3 eV on Co)", "starting_structure": "a calculated one, made by putting other elements into a structure from the Materials Project or the Crystallography Open Database and relaxing it with the learned potential PET-OMat"}, "values": {"is_altermagnet": false, "largest_spin_moment_within_a_sphere_μB": 2.6}, "ground_state": {"method": "r²SCAN+U", "program": "dft", "energy_above_hull_meV_per_atom": 15, "magnetic_order": "antiferromagnetic", "kind_of_order_is_decided_in_this_method": false}, "notes_on_the_results": {"notes": ["It isn't an altermagnet, since a translation takes one spin's atoms to the other's, which makes the two spins' bands the same at every k-point. None of the orders that were searched is one.", "The remaining notes are on the crystal's structure and ground state.", "The crystal's relaxation began in space group P4/mmm with 10 atoms in the primitive cell, and didn't keep that symmetry.", "The magnetic order is undecided, since the order that was lowest in rougher runs has no final run on this structure.", "The pattern of the opposed spins is in doubt, since the order that was lowest in rougher runs seems to lack a change of structure by which the ground state gained.", "The crystal has moments on Cu, which has no U, and in our tests on such compounds the gap in r²SCAN+U was typically a third of HSE06's."]}}